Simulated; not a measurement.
{"reaction": "[B(C₂H₃O₂)(OH)₂] + H₂O ⇌ [B(C₂H₃O₂)(OH)₃]⁻ + H⁺", "what": "Loss of a proton from B(III) with 1 × acetate, at a net charge of 0", "ligand": {"name": "acetate", "as_a_neutral_molecule": "C₂H₄O₂", "SMILES_without_its_movable_protons,_and_with_its_donors_numbered": "[O-:1]C(C)=[O:2]"}, "about": "An equilibrium in water at 25 °C and infinite dilution, of the sort that decides what wet etches, cleans and polishes dissolve and keep in solution. A complex here has one central atom, and is given in its lowest form found, with whatever number of bound waters that has. Ions and ligands are crossed to fill series, so many of these species would really precipitate, polymerise or react further, or form too slowly to be seen, and none of that is considered.", "series": ["Loss of a proton from M(III) with 1 × acetate, at a net charge of 0", "Loss of a proton from B(III) with 1 × L, at a net charge of 0", "Loss of a proton from B(III) with n × acetate, at a net charge of 0", "Loss of a proton from B(III) with 1 × acetate, at a net charge of q"], "method": {"solvent": "There are two models of the water, both inside a continuum. The fuller one gives each solute 12 explicit outer waters, beyond any that are bound to its centre. The other has no outer waters. The continuum has no hydrogen bonds, and hydrates small or highly charged ions too weakly, so without outer waters a reaction that neutralises charge is often too favourable by many powers of ten.", "structures": "The learned potential OrbMol-v2, with a cheap continuum and corrections from DFT, searched the number of bound waters, the donors, the protons' places, the shape and the conformation. The lowest forms were then relaxed in B3LYP-D4 by PySCF, in C-PCM water with SMD's radii, with def2-SVP on H to F, def2-TZVP on heavier atoms (less the main groups' f functions), and diffuse functions on N, chalcogens and halogens. They were ranked by their free energy in ωB97M-V, the main method, less 8 kJ/mol for each bound water, which is our estimate of its gain from outer waters. The lowest was given outer waters, as were any close second and any likely form with one or two more bound waters, which may last only among outer ones. The lowest of those was then taken, by that method and the potential's vibrations, or by DFT's own where those were in doubt. It's used in every method. The model with no outer waters uses the form from which that cluster was begun, which needn't be its own lowest. Except under its clusters, a species is described below as it is with no outer waters.", "outer_waters": "The learned potential searched about 250 arrangements of the outer waters on that form, and B3LYP-D4 relaxed the whole of the likeliest cluster in which the solute keeps its protons and ligands. Its vibrations are from one-sided differences of DFT's forces, less the potential's estimate of their anharmonic error. A solute X has the chemical potential of X(H₂O)₁₂, less that of (H₂O)₁₂ at a twelfth of the liquid's concentration. One minimum so stands for the liquid's many arrangements. Bound waters may come off as it relaxes, which leaves more than 12 outer ones, and those further ones are subtracted at water's own chemical potential. The solute's conformation isn't searched again among the waters, so it may keep an inner hydrogen bond that they would really open. A free ligand, or an ion with only water's ligands, usually has the mean of two or three independent searches. Any CCSD(T) value with outer waters is ωB97M-V's, plus what CCSD(T) changes in the reaction without them, in which each proton is for this counted as H₃O⁺ less H₂O. There is none if a species has another form among the waters.", "free_energies": "All methods share the terms for nuclear motion: a rigid rotor with B3LYP-D4's unscaled harmonic vibrations, from differences of its forces, with Grimme's free-rotor entropy for modes under about 100 cm⁻¹. Small imaginary wavenumbers, which waters' nearly free turns often give, count as real. The terms include the spin's multiplicity and the symmetry number, which for a complex and its clusters is that of its donors on the nearest ideal polyhedron, halved if it's chiral and its ligand isn't. A linear complex has the whole molecule's, if that is larger. Other forms, conformers and orbital degeneracy aren't counted. Solutes are at 1 mol/L, and water is the pure liquid.", "energies": "Final energies are single points by PySCF, in the def2-TZVPD basis with density fitting, in SMD's continuum of water at 25 °C, with SMD18's radii for Br and I and at least 2 Å for each metal. Elements past Kr have def2's scalar-relativistic core potentials, and there is no other relativity, no spin–orbit coupling and no counterpoise correction. The second continuum is C-PCM, with 1.2 times the van der Waals radii (1.32 Å for H, and at least 2.4 Å for metals) and no surface tensions. The values in a vacuum are on the same structures. There most ions with two or more negative charges don't bind their last electrons, which only the basis holds in. CCSD(T) is a composite estimate of its basis limit in a vacuum, with ωB97M-V's solvation energy added: Hartree–Fock in quadruple zeta, MP2's correlation extrapolated from triple and quadruple zeta (both by PySCF), and Psi4's DLPNO-CCSD(T) less its local MP2 in triple zeta, with its normal cut-offs, but for a tight one on pairs and looser ones on triples. The bases are jun-cc-pV(n+d)Z for H, B to F and Al to Cl, cc-pwCVnZ for the d block, and aug-cc-pwCVnZ less its highest diffuse shell for the heavier p block, with core potentials from Cu on. The d block's outer cores and the heavier p block's d shells are correlated, and other cores are frozen. On 14 small reactions of ours, the local approximation was 0.014 eV (0.6% of their mean size) from canonical CCSD(T) on average, and at most 0.04 eV (3%), and bound every complex a little too weakly.", "water": "With outer waters, a water molecule's chemical potential is the step from (H₂O)₁₂ to (H₂O)₁₃, by the means of about 16 searches of each. Without them, it's that of one molecule in the continuum, at 55.34 mol/L.", "protons": "With outer waters, the proton's chemical potential is calculated, as the step from (H₂O)₁₂ to H⁺(H₂O)₁₂. Without them it isn't calculated: its hydration free energy is −1112.5 kJ/mol, which Tissandier and colleagues derived from measurements (as given by Kelly, Cramer and Truhlar, J. Phys. Chem. B 111, 408).", "properties": "Charges, spins and Wiberg's bond orders are of ωB97M-V's orbitals in SMD, in intrinsic atomic orbitals that are built on the free atoms' Hartree–Fock orbitals. The frontier levels are that calculation's too, where the lowest empty one is often a diffuse state, and the dipole is about the centre of mass.", "tests": "Of 464 species that were searched again with twice the starts, 13 came out over 14 kJ/mol lower with outer waters, which is 2.5 powers of ten in a constant, and 13 as much higher. The largest fall was 25 kJ/mol. Of 925 searches of outer waters on ions that had several, 1 ended over 25 kJ/mol above their middle one, or the lower of two. Such a stray is left out, but wouldn't be noticed in a complex with a ligand, which nearly always has only one. In 189 reactions with no outer waters, ωB97M-V/def2-QZVPPD was 2.9 kJ/mol from the main method on average (4.2% of their free energies' mean size). In 189 reactions with no outer waters, ωB97M-V by Psi4 was 0.9 kJ/mol from the main method on average (1.3% of their free energies' mean size).", "runs": "The runs below include those on rival forms, whose warnings needn't apply to the forms that are used."}, "results": [{"model": "with 12 outer waters", "equation": "[B(C₂H₃O₂)(OH)₂] + H₂O ⇌ [B(C₂H₃O₂)(OH)₃]⁻ + H⁺", "known_error": "Against 183 pKa values of complexes and oxoacids that were measured, or follow from measured constants, ωB97M-V's values with 12 outer waters were 1.6 powers of ten off on average (26% of their mean size), with a mean error of −0.3. The other methods' average misses were: PBE0-D3(BJ) 2.2, r²SCAN-D4 2.6, CCSD(T) 2.1 (on 81). Between like-charged cases that differ only in the ion or the ligand, the 1548 changes were off by 55% of their measured mean size, and 90% of the 1221 of a power of ten or more had the right sign. Within one oxidation state, the 563 changes were off by 80% of their measured mean size, and 85% of the 362 of a power of ten or more had the right sign. The check of ωB97M-V, whose marks were 2 powers of ten, 50% and 85%, was missed. For the 50 with this case's charges, the mean error was −1.0, with a standard deviation of 2.2. Too few have this ion or this ligand to give an error for those.", "scatter": "Independent searches of one solute's outer waters scatter by about 6 kJ/mol, which here is a standard deviation of about 1.4 in the value.", "pKa": {"ωB97M-V": 0.5, "PBE0-D3(BJ)": 0.4, "r²SCAN-D4": -0.9, "CCSD(T)": 1.5}, "agreement": "The 4 methods differ in sign, and span 2.4. They share the structures and the model of the water, whose errors aren't in that spread."}, {"model": "with no outer waters", "equation": "[B(C₂H₃O₂)(OH)₂] + H₂O ⇌ [B(C₂H₃O₂)(OH)₃]⁻ + H⁺", "known_error": "Against 184 pKa values of complexes and oxoacids that were measured, or follow from measured constants, ωB97M-V's values with no outer waters were 3.7 powers of ten off on average (61% of their mean size), with a mean error of −1.6. The other methods' average misses were: PBE0-D3(BJ) 3.7, r²SCAN-D4 3.6, LC-ωPBE-D3(BJ) 3.8, CCSD(T) 4.3 (on 98). Between like-charged cases that differ only in the ion or the ligand, the 1583 changes were off by 91% of their measured mean size, and 87% of the 1256 of a power of ten or more had the right sign. Within one oxidation state, the 564 changes were off by 118% of their measured mean size, and 85% of the 363 of a power of ten or more had the right sign. The check of ωB97M-V, whose marks were 2 powers of ten, 50% and 85%, was missed. For the 51 with this case's charges, the mean error was −1.4, with a standard deviation of 3.9. Too few have this ion or this ligand to give an error for those.", "pKa": {"ωB97M-V": 4.2, "PBE0-D3(BJ)": 7.1, "r²SCAN-D4": 5.6, "LC-ωPBE-D3(BJ)": 6.4, "CCSD(T)": 6.8}, "agreement": "The 5 methods agree in sign, and span 2.9, or 69% of ωB97M-V's value. They share the structures and the model of the water, whose errors aren't in that spread.", "in_another_continuum": {"ωB97M-V in C-PCM": 6.3}}], "free_energy's_parts_kJ_per_mol": {"ωB97M-V energy in a vacuum": 1369.4, "ωB97M-V SMD solvation": -216.7, "the protons' cited hydration": -1112.5, "B3LYP-D4 nuclear motion, with spin and symmetry": -16.4, "total with no outer waters": 23.8, "ωB97M-V change to the model with outer waters": -21.0, "total with 12 outer waters": 2.8}, "second_search": {"about": "The species were searched again, with twice the starts and other random numbers, and their outer waters once more. The record's other values are the first search's.", "equation": "[B(C₂H₃O₂)(OH)₂(H₂O)] ⇌ [B(C₂H₃O₂)(OH)₃]⁻ + H⁺", "ωB97M-V's pKa": {"with 12 outer waters": 2.4, "with no outer waters": 4.0}, "ωB97M-V_free_energy_above_the_first_search's_form_with_no_outer_waters_kJ_per_mol": {"[B(C₂H₃O₂)(OH)₂]": 0.5, "[B(C₂H₃O₂)(OH)₃]⁻": -0.5}}, "species": [{"species": "[B(C₂H₃O₂)(OH)₂]", "spin": "singlet", "coordination_number": 3, "shape": "trigonal planar", "bonds_to_the_centre": [{"donor": "carboxyl O of C₂H₃O₂", "B3LYP-D4_lengths_Å": [1.412], "ωB97M-V_bond_orders": [0.83]}, {"donor": "OH", "B3LYP-D4_lengths_Å": [1.355, 1.358], "ωB97M-V_bond_orders": [1.05, 1.04]}], "ωB97M-V_charges_e": {"B": 1.01, "C₂H₃O₂": -0.37, "OH, on average": -0.32}, "most_positive_proton": {"on": "O", "ωB97M-V_charge_e": 0.427, "B3LYP-D4_bond_length_Å": 0.97}, "ωB97M-V_levels_eV": {"highest filled": -10.971, "lowest empty": 0.664}, "ωB97M-V_dipole_D": 5.7, "ωB97M-V_SMD_solvation_energy_kJ_per_mol": -41.2, "CCSD_T1_diagnostic": 0.0139, "B3LYP-D4_zero_point_energy_kJ_per_mol": 222.4, "symmetry_number": 2, "searched": {"relaxations by the learned potential": 176, "constitutions ranked by DFT": 8, "forms that DFT began to relax": 9}, "other_forms": [{"form": "[B(C₂H₃O₂)(OH)₂(H₂O)]", "spin": "singlet", "shape": "tetrahedral", "donors": {"carboxyl O of C₂H₃O₂": 1, "H₂O": 1, "OH": 2}, "free_energy_above_it_with_no_outer_waters_kJ_per_mol": {"ωB97M-V": 27.8, "PBE0-D3(BJ)": 26.7, "r²SCAN-D4": 23.8, "LC-ωPBE-D3(BJ)": 26.0}}], "B3LYP-D4_atoms_Å": "B 0.000 0.000 0.000; O -0.590 0.128 1.277; C -1.748 0.767 1.545; C -2.108 0.722 2.995; O -2.406 1.313 0.675; H -1.292 1.171 3.584; H -3.047 1.257 3.174; H -2.199 -0.329 3.311; O 1.180 -0.668 -0.078; O -0.553 0.505 -1.129; H 1.505 -0.994 0.775; H -1.392 0.963 -0.924", "its_clusters_with_outer_waters": [{"hydrogen_bonds_given_to_the_outer_waters": 1, "hydrogen_bonds_taken_from_them": 3, "ωB97M-V_charge_on_them_e": 0.0, "B3LYP-D4_bonds_to_the_centre_Å": {"carboxyl O of C₂H₃O₂": [1.419], "OH": [1.35, 1.364]}, "ωB97M-V_chemical_potential_less_that_with_no_outer_waters_kJ_per_mol": 15.8}], "the_first_cluster's_B3LYP-D4_atoms_Å": "B 0.000 0.000 0.000; O -0.963 -0.026 1.042; C -2.084 0.703 1.063; C -3.031 0.322 2.151; O -2.301 1.585 0.238; H -2.493 0.217 3.103; H -3.837 1.060 2.233; H -3.454 -0.664 1.902; O 0.980 -0.928 0.011; O 0.003 0.974 -0.955; H 0.898 -1.673 0.670; H -0.784 1.548 -0.853; O -4.686 -0.900 -1.697; H -4.794 0.038 -1.420; H -5.018 -1.427 -0.933; O 1.668 -1.943 -2.548; H 1.410 -1.147 -3.068; H 1.554 -1.641 -1.622; O 0.711 0.435 -3.631; H 1.383 1.070 -3.921; H 0.468 0.719 -2.723; O -0.630 -4.694 -0.039; H -0.547 -4.353 -0.964; H -1.474 -4.298 0.285; O -2.776 -3.156 0.842; H -2.369 -2.898 1.702; H -2.458 -2.496 0.173; O -0.523 -3.526 -2.529; H 0.312 -2.994 -2.633; H -0.636 -4.020 -3.355; O -5.395 -2.424 0.544; H -5.928 -3.209 0.349; H -4.484 -2.767 0.727; O -2.034 -1.545 -1.231; H -1.670 -2.214 -1.847; H -2.942 -1.317 -1.543; O 0.785 -3.053 1.585; H 0.375 -3.728 0.979; H 1.631 -3.425 1.877; O -0.630 -7.450 0.102; H -0.662 -6.465 0.035; H -1.483 -7.747 -0.250; O -4.868 1.774 -0.874; H -4.019 1.823 -0.386; H -5.551 1.898 -0.197; O -1.402 -2.615 3.211; H -0.539 -2.781 2.764; H -1.504 -3.349 3.835"}, {"species": "[B(C₂H₃O₂)(OH)₃]⁻", "spin": "singlet", "coordination_number": 4, "shape": "tetrahedral", "bonds_to_the_centre": [{"donor": "carboxyl O of C₂H₃O₂", "B3LYP-D4_lengths_Å": [1.585], "ωB97M-V_bond_orders": [0.57]}, {"donor": "OH", "B3LYP-D4_lengths_Å": [1.443, 1.454, 1.458], "ωB97M-V_bond_orders": [0.83, 0.81, 0.81]}], "ωB97M-V_charges_e": {"B": 0.9, "C₂H₃O₂": -0.56, "OH, on average": -0.45}, "most_positive_proton": {"on": "O", "ωB97M-V_charge_e": 0.39, "B3LYP-D4_bond_length_Å": 0.967}, "ωB97M-V_levels_eV": {"highest filled": -10.129, "lowest empty": 0.839}, "ωB97M-V_dipole_D": 7.53, "ωB97M-V_SMD_solvation_energy_kJ_per_mol": -288.7, "CCSD_T1_diagnostic": 0.0141, "B3LYP-D4_zero_point_energy_kJ_per_mol": 255.5, "symmetry_number": 3, "searched": {"relaxations by the learned potential": 176, "constitutions ranked by DFT": 6, "forms that DFT began to relax": 7}, "B3LYP-D4_atoms_Å": "B 0.000 0.000 0.000; O -0.657 2.701 0.608; C -1.191 1.821 1.298; C -2.133 2.145 2.430; O -0.982 0.546 1.118; H -1.677 1.823 3.381; H -3.071 1.583 2.311; H -2.341 3.221 2.471; O 1.351 0.425 0.330; O -0.501 0.457 -1.291; O -0.041 -1.439 0.096; H 1.422 1.388 0.277; H -0.556 1.424 -1.300; H -0.889 -1.780 -0.218", "its_clusters_with_outer_waters": [{"hydrogen_bonds_given_to_the_outer_waters": 3, "hydrogen_bonds_taken_from_them": 6, "ωB97M-V_charge_on_them_e": -0.26, "B3LYP-D4_bonds_to_the_centre_Å": {"carboxyl O of C₂H₃O₂": [1.561], "OH": [1.442, 1.454, 1.472]}, "ωB97M-V_chemical_potential_less_that_with_no_outer_waters_kJ_per_mol": -3.2}], "the_first_cluster's_B3LYP-D4_atoms_Å": "B 0.000 0.000 0.000; O -0.602 2.464 1.374; C -1.134 1.420 1.774; C -2.095 1.400 2.935; O -0.908 0.254 1.245; H -1.642 0.830 3.763; H -3.020 0.879 2.647; H -2.322 2.418 3.274; O 1.369 0.402 0.280; O -0.599 0.695 -1.151; O -0.025 -1.430 -0.186; H 1.553 1.353 0.096; H -0.510 1.670 -1.143; H -0.938 -1.779 -0.268; O 0.852 0.143 -3.374; H 0.246 0.333 -2.609; H 1.695 -0.079 -2.919; O -2.678 -2.362 -0.458; H -2.977 -1.524 -0.891; H -2.754 -3.042 -1.143; O 1.611 -2.977 -1.742; H 1.184 -2.917 -2.624; H 1.014 -2.443 -1.159; O 1.703 2.550 -4.352; H 1.918 2.456 -5.292; H 1.308 1.680 -4.088; O 0.339 -2.423 -4.213; H 0.433 -1.467 -3.976; H -0.612 -2.602 -4.161; O 3.037 -0.565 -1.684; H 2.751 -1.500 -1.786; H 2.487 -0.243 -0.925; O 2.134 2.961 -0.441; H 1.311 3.233 -0.906; H 2.755 2.700 -1.160; O -3.208 0.119 -1.495; H -2.250 0.377 -1.411; H -3.393 0.136 -2.446; O 3.776 2.059 -2.531; H 3.638 1.105 -2.363; H 3.135 2.274 -3.247; O 2.070 -0.003 2.887; H 3.008 -0.241 2.879; H 1.837 0.132 1.933; O -1.662 4.785 0.430; H -2.630 4.747 0.395; H -1.393 3.990 0.947; O -0.339 3.480 -1.607; H -0.881 4.056 -1.017; H -0.441 3.827 -2.505"}], "run_times": ["a search by a learned potential (OrbMol-v2, with a cheap continuum), with single points and forces by B3LYP-D4 in C-PCM water in PySCF, 2 runs (15 to 17 atoms): 212 to 224 s each on 8 vCPUs (AMD EPYC).", "relaxation of the likeliest forms by B3LYP-D4 in C-PCM water, in PySCF, 4 runs (3 to 15 atoms): 17 to 346 s each on 4 vCPUs (AMD EPYC, Intel Xeon).", "a search by a learned potential (OrbMol-v2, with a cheap continuum), with single points by B3LYP-D4 in C-PCM water in PySCF (3 atoms): 18 s on 8 vCPUs (AMD EPYC).", "vibrations by B3LYP-D4 in C-PCM water, in PySCF, 7 runs (3 to 15 atoms): 5 to 341 s each on 4 vCPUs (AMD EPYC, Intel Xeon).", "def2-TZVPD single points in PySCF, in four functionals in SMD water, and in ωB97M-V also in C-PCM and a vacuum, 16 runs (3 to 15 atoms): 11 to 365 s each on 4 vCPUs (AMD EPYC, Intel Xeon).", "a search for forms with more bound waters by a learned potential (OrbMol-v2, with a cheap continuum), with single points by B3LYP-D4 in C-PCM water in PySCF, 2 runs (15 atoms): 30 to 34 s each on 8 vCPUs (AMD EPYC, Intel Xeon).", "a search of outer waters by a learned potential (OrbMol-v2, with a cheap continuum), 5 runs (48 to 51 atoms): 724 to 1,043 s each on 32 vCPUs (AMD EPYC, Intel Xeon).", "relaxation with outer waters by B3LYP-D4 in C-PCM water, in PySCF, 5 runs (48 to 51 atoms): 472 to 660 s each on 16 vCPUs (AMD EPYC, Intel Xeon).", "vibrations with outer waters by B3LYP-D4 in C-PCM water, in PySCF, 7 runs (48 to 51 atoms): 1,276 to 2,137 s each on 32 vCPUs (AMD EPYC, Intel Xeon).", "def2-TZVPD single points in PySCF, in three functionals in SMD water, 5 runs (48 to 51 atoms): 795 to 1,051 s each on 16 vCPUs (AMD EPYC, Intel Xeon).", "a search by a learned potential (OrbMol-v2, with a cheap continuum), with single points and forces by B3LYP-D4 in C-PCM water in PySCF, 2 runs (15 to 17 atoms): 176 to 203 s each on 16 vCPUs (AMD EPYC).", "relaxation of the likeliest forms by B3LYP-D4 in C-PCM water, in PySCF (17 atoms): 286 s on 8 vCPUs (AMD EPYC)."]}